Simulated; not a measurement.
{"formula": "BaYAgSeS2", "space_group": "Cmcm", "property": "electric field gradients and quadrupole couplings", "method": {"name": "r²SCAN+rVV10", "program": "dft", "known_error": "In our tests on 74 crystals, 83 quadrupole couplings of various elements lay typically 10% from the measured ones, and within 25% four times in five, though small ones can be far off."}, "notes": ["The gradients are for atoms at rest. Vzz is the tensor's principal value of largest size. A coupling is the size of eQVzz/h, for the isotope's tabulated quadrupole moment Q (Stone, IAEA, INDC(NDS)-0833, 2021).", "The remaining notes are on the crystal's structure and ground state.", "r²SCAN+rVV10 puts Cu's and Ag's filled d levels too high, so such a compound's gap is typically 0.6 to 1.1 eV too narrow, and can close."], "caution": "Some of these results are doubtful; see the notes after them.", "values": {"sites": {"Ag": {"Vzz_1e21_V_per_m2": 4.0, "asymmetry": 0.86}, "Ba": {"Vzz_1e21_V_per_m2": 1.61, "asymmetry": 0.09, "isotope": "137Ba", "quadrupole_coupling_size_MHz": 9.19, "highest_NQR_line_MHz": 4.6}, "Y": {"Vzz_1e21_V_per_m2": 3.14, "asymmetry": 0.4}, "Se": {"Vzz_1e21_V_per_m2": -8.03, "asymmetry": 0.11}, "S": {"Vzz_1e21_V_per_m2": 4.99, "asymmetry": 0.29, "Vzz_axis": "towards a neighbouring Ag", "isotope": "33S", "quadrupole_coupling_size_MHz": 8.38, "highest_NQR_line_MHz": 4.25}}}, "structure": {"cell": {"a": 4.138, "b": 13.875, "c": 10.542}, "sites": [["Ag", "4c", 0, 0.4679, 0.25], ["Ba", "4c", 0, 0.7575, 0.25], ["Y", "4a", 0, 0, 0], ["Se", "4c", 0, 0.0836, 0.25], ["S", "8f", 0, 0.3688, 0.0524]], "relaxed_in": "r²SCAN+rVV10", "starting_structure": "a calculated one from the Open Quantum Materials Database"}, "ground_state": {"method": "r²SCAN+rVV10", "program": "dft", "energy_above_hull_meV_per_atom": 40, "magnetic_order": "none"}, "notes_on_the_results": {"notes": ["By Löwdin's projections, S's p orbital along the axis of Vzz holds 1.57 electrons, and the two across it 1.64 each on average. These counts move charge from anions to cations, so they compare only between sites with like neighbours, and to about 0.03 electron. In our tests an imbalance of under 0.2 electron followed the gradient poorly.", "Where the asymmetry is near 1, Vzz's sign and axis say little."]}, "run_times": {"this_property": ["r²SCAN+rVV10 single point with electric field gradients (12 atoms, 144 k-points): 23 s on 4 vCPUs (AMD EPYC).", "r²SCAN+rVV10 single point (12 atoms, 144 k-points): 27 s on 4 vCPUs (AMD EPYC).", "Together these used 3.3 vCPU-minutes."]}}